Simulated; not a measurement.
{"formula": "C2H5KN3O4PS", "space_group": "P-1", "property": "electric field gradients and quadrupole couplings", "method": {"name": "r²SCAN+rVV10", "program": "dft", "known_error": "In our tests on 74 crystals, 83 quadrupole couplings of various elements lay typically 10% from the measured ones, and within 25% four times in five, though small ones can be far off."}, "notes": ["The gradients are for atoms at rest. Vzz is the tensor's principal value of largest size. A coupling is the size of eQVzz/h, for the isotope's tabulated quadrupole moment Q (Stone, IAEA, INDC(NDS)-0833, 2021). A site's number counts its element's sites in the structure's order.", "Our tests had no ²H, and no ¹⁴N in a molecule. Where water or a CH₃, NH₃ or NH₄ group turns, a measured coupling is an average, and can be far smaller.", "The remaining notes are on the crystal's structure and ground state.", "The gap in r²SCAN+rVV10 is typically 20 to 30% too narrow, by our tests."], "caution": "Some of these results are doubtful; see the notes after them.", "values": {"sites": {"K": {"Vzz_1e21_V_per_m2": -1.47, "asymmetry": 0.41, "isotope": "39K", "quadrupole_coupling_size_MHz": 2.14, "highest_NQR_line_MHz": 1.1}, "C1": {"Vzz_1e21_V_per_m2": 2.58, "asymmetry": 0.47}, "C2": {"Vzz_1e21_V_per_m2": 2.61, "asymmetry": 0.41}, "P": {"Vzz_1e21_V_per_m2": -4.99, "asymmetry": 0.88}, "O1": {"Vzz_1e21_V_per_m2": -12.4, "asymmetry": 0.75, "isotope": "17O", "quadrupole_coupling_size_MHz": 7.66, "highest_NQR_line_MHz": 2.11}, "O2": {"Vzz_1e21_V_per_m2": -12.5, "asymmetry": 0.74, "isotope": "17O", "quadrupole_coupling_size_MHz": 7.73, "highest_NQR_line_MHz": 2.13}, "O3": {"Vzz_1e21_V_per_m2": -12.9, "asymmetry": 0.79, "isotope": "17O", "quadrupole_coupling_size_MHz": 7.99, "highest_NQR_line_MHz": 2.19}, "O4": {"Vzz_1e21_V_per_m2": 7.61, "asymmetry": 0.43, "isotope": "17O", "quadrupole_coupling_size_MHz": 4.71, "highest_NQR_line_MHz": 1.37}, "N1": {"Vzz_1e21_V_per_m2": -7.0, "asymmetry": 0.53, "Vzz_axis": "at 87° to the line to its nearest atom, an H", "isotope": "14N", "quadrupole_coupling_size_MHz": 3.46, "highest_NQR_line_MHz": 3.05}, "N2": {"Vzz_1e21_V_per_m2": -6.7, "asymmetry": 0.53, "Vzz_axis": "at 85° to the line to its nearest atom, an H", "isotope": "14N", "quadrupole_coupling_size_MHz": 3.31, "highest_NQR_line_MHz": 2.92}, "N3": {"Vzz_1e21_V_per_m2": -6.81, "asymmetry": 0.5, "Vzz_axis": "at 81° to the line to its nearest atom, an H", "isotope": "14N", "quadrupole_coupling_size_MHz": 3.37, "highest_NQR_line_MHz": 2.95}, "H1": {"Vzz_1e21_V_per_m2": 2.58, "asymmetry": 0.25, "isotope": "2H", "quadrupole_coupling_size_MHz": 0.178, "highest_NQR_line_MHz": 0.145}, "H2": {"Vzz_1e21_V_per_m2": 3.49, "asymmetry": 0.11, "isotope": "2H", "quadrupole_coupling_size_MHz": 0.241, "highest_NQR_line_MHz": 0.188}, "H3": {"Vzz_1e21_V_per_m2": 2.62, "asymmetry": 0.23, "isotope": "2H", "quadrupole_coupling_size_MHz": 0.181, "highest_NQR_line_MHz": 0.146}, "H4": {"Vzz_1e21_V_per_m2": 3.36, "asymmetry": 0.12, "isotope": "2H", "quadrupole_coupling_size_MHz": 0.232, "highest_NQR_line_MHz": 0.181}, "H5": {"Vzz_1e21_V_per_m2": 2.5, "asymmetry": 0.2, "isotope": "2H", "quadrupole_coupling_size_MHz": 0.173, "highest_NQR_line_MHz": 0.138}, "S": {"Vzz_1e21_V_per_m2": 18.1, "asymmetry": 0.23, "isotope": "33S", "quadrupole_coupling_size_MHz": 30.4, "highest_NQR_line_MHz": 15.3}}}, "structure": {"cell": {"a": 5.978, "b": 6.793, "c": 10.458, "alpha": 87.25, "beta": 78, "gamma": 77.06}, "sites": [["K", "2i", 0.0198, 0.1759, 0.1774], ["C", "2i", 0.2878, 0.498, 0.3558], ["C", "2i", 0.3309, 0.7847, 0.4787], ["P", "2i", 0.4289, 0.2651, 0.769], ["O", "2i", 0.19, 0.355, 0.3599], ["O", "2i", 0.259, 0.8829, 0.5814], ["O", "2i", 0.3878, 0.7945, 0.9157], ["O", "2i", 0.4078, 0.8861, 0.1632], ["N", "2i", 0.2163, 0.6408, 0.4538], ["N", "2i", 0.4698, 0.5202, 0.2588], ["N", "2i", 0.4767, 0.1942, 0.6109], ["H", "2i", 0.067, 0.6329, 0.5226], ["H", "2i", 0.3845, 0.8009, 0.0094], ["H", "2i", 0.3932, 0.0842, 0.5918], ["H", "2i", 0.4568, 0.9093, 0.8811], ["H", "2i", 0.4846, 0.5895, 0.8133], ["S", "2i", 0.0966, 0.3173, 0.8498]], "relaxed_in": "r²SCAN+rVV10", "starting_structure": "a calculated one from the Materials Project"}, "ground_state": {"method": "r²SCAN+rVV10", "program": "dft", "energy_above_hull_meV_per_atom": 83, "magnetic_order": "none"}, "notes_on_the_results": {"notes": ["By Löwdin's projections, N1's p orbital along the axis of Vzz holds 1.60 electrons, and the two across it 1.25 each on average; N2's p orbital along the axis of Vzz holds 1.65 electrons, and the two across it 1.31 each on average; N3's p orbital along the axis of Vzz holds 1.65 electrons, and the two across it 1.31 each on average. These counts move charge from anions to cations, so they compare only between sites with like neighbours, and to about 0.03 electron. In our tests such counts followed large changes of a gradient, but not always those of about 10%.", "Where the asymmetry is near 1, Vzz's sign and axis say little."]}, "run_times": {"this_property": ["r²SCAN+rVV10 single point with electric field gradients (34 atoms, 108 k-points): 12 s on 16 vCPUs (AMD EPYC).", "r²SCAN+rVV10 single point (34 atoms, 108 k-points): 19 s on 16 vCPUs (AMD EPYC).", "Together these used 8.3 vCPU-minutes."]}}